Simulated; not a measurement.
{"formula": "Sr2ZnSbP", "space_group": "P2_1/m", "property": "point defect", "of": {"defect": "Sb on P's site"}, "method": {"name": "r²SCAN+rVV10 supercell at one k-point, searched from several starting structures in PBEsol, corrected for its size, and set against HSE06's band edges", "program": "VASP 6.6.1, with our DFT code for the band edges and the permittivity, and pydefect 0.10.1 for the correction"}, "notes": ["Charges from +2 to −2 were calculated, in a supercell of 50 atoms whose images lie 11.1 Å apart. There, at one mean-value k-point, away from Γ, VASP relaxed 15 defect structures with PBEsol, and then, with r²SCAN+rVV10, the best at each charge that the defect held. A relaxation stops, often at its first step in the second functional, once it is predicted to gain under 4 meV more in the first or 8 meV in the second, and that gain is counted. One that runs out of steps may have up to 50 meV left. The size correction (after Kumagai and Oba) uses a static permittivity of 12.8 to 18.1 by axis.", "The remaining notes are on the crystal's structure and ground state.", "Without spin–orbit coupling, a narrow gap in r²SCAN+rVV10 of a compound of Sb, Te, Hg or Tl can be too wide as well as too narrow."], "caution": "Some of these results are doubtful; see the notes after them.", "structure": {"cell": {"a": 7.528, "b": 4.423, "c": 9.309, "beta": 106.76}, "sites": [["Sr", "2e", 0.1894, 0.25, 0.3951], ["Sr", "2e", 0.2263, 0.25, 0.9698], ["Zn", "2e", 0.5143, 0.25, 0.7379], ["Sb", "2e", 0.6901, 0.25, 0.3018], ["P", "2e", 0.8259, 0.25, 0.8234]], "relaxed_in": "r²SCAN+rVV10", "starting_structure": "a calculated one from the Alexandria database"}, "values": {"host_band_gap_eV": 0.99, "stable_charges": [0], "transition_levels": [], "formation_energy_with_fermi_level_at_valence_band_top_eV": {"+2": 1.8, "+1": 1.21, "0": 0.82}, "formation_energy_with_fermi_level_in_mid_gap_eV": 0.82, "growth_for_these_energies": {"favours_the_defect": "most", "chemical_potentials_from_elements_at_0_K_eV": {"Sb": -0.68, "P": -0.94}, "in_equilibrium_with": ["the phases into which the crystal would decompose, in its place", "solid Sr₂ZnP₂ from Alexandria", "solid Sr₂ZnSb₂ (structure by analogy)"]}}, "ground_state": {"method": "r²SCAN+rVV10", "program": "our DFT code", "energy_above_hull_meV_per_atom": 9, "magnetic_order": "none"}, "notes_on_the_results": {"notes": ["Aligned by the mean electrostatic potential, HSE06's valence-band top lies 0.22 eV below r²SCAN+rVV10's, and its conduction-band bottom 0.13 eV above r²SCAN+rVV10's, whose gap is 0.65 eV with the supercell's settings. These values leave out spin–orbit coupling, which narrows the ground state's gap by 0.03 eV. Unless it is said below, a deep level stays put while those edges move, so its depth changes by that edge's shift.", "The defect is neutral at every Fermi level, with no level in the gap. No positive state was found to be stable in the gap (though the crossing (+1/0) lies only 0.40 eV inside the valence band).", "At a charge of 0, it has 1 Zn at 2.50 Å and 5 Sr at 3.10 to 3.18 Å, where P had 1 Zn at 2.25 Å and 5 Sr at 2.93 to 3.03 Å.", "These energies put the crystal 9 meV per atom above its competing phases of other formulas, which is within the functional's error, so it is taken as level with them, which narrows the chemical potentials' range or fixes them.", "At a charge of +2 and +1, where it isn't stable, the last carriers may be the band's own, which only so small a cell holds near the defect. An electron that might trap itself beside it wasn't sought. Only the nearest neighbours are listed, so longer bonds may be left out."], "on_the_method": {"known_error": "This sort of defect wasn't checked systematically, but donors' levels deeper than 0.1 eV were 0.4 eV from measured ones on average, and anion vacancies' 0.6 eV; formation energies were 0.5 eV off for Schottky and Frenkel pairs, nearly all in halides, and a like calculation of neutral oxygen vacancies was 0.8 eV off."}}, "run_times": {"this_property": ["Our DFT code, r²SCAN single point, 2 runs (10 atoms): 16 s (36 k-points) and 20 s (140 k-points) on 4 vCPUs (AMD EPYC).", "Our DFT code, r²SCAN single point with band energies (10 atoms, 72 k-points, bands at 134 k-points): 14 s on 16 vCPUs (AMD EPYC).", "Our DFT code, r²SCAN single point with band energies, 2 runs (10 atoms, 72 k-points): 12 s (bands at 16 k-points) and 14 s (bands at 15 k-points) on 4 vCPUs (AMD EPYC).", "Our DFT code, HSE06 single point with band energies (10 atoms, 48 k-points, bands at 1 k-point): 1.7 min on 16 vCPUs (Intel Xeon).", "Our DFT code, r²SCAN single point with band energies (10 atoms, 72 k-points, bands at 4 k-points): 16 s on 4 vCPUs (Intel Xeon).", "Our DFT code, r²SCAN DFPT Γ-point phonons, permittivity and Born charges with their ground state (10 atoms, 72 k-points, 216-point k-mesh for the density and further k-points of its own for the field's response): 2.6 min on 16 vCPUs (Intel Xeon).", "pydefect, finite-size charge corrections, 15 runs: 1 to 2 s each on 4 vCPUs (AMD EPYC), summing to 24 s.", "Its runs, timed or not, include those on the perfect crystal, and any on an element, but not those behind its hull of competing phases."]}}